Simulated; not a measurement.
{"formula": "Zr15VO32", "space_group": "P1", "property": "a calculation that gave no result", "of": {"calculation": "a slab", "settings": {"faces": 3, "most_electrons": 3000, "hybrid_electrons": 1650, "states": true, "thickness": 12, "hybrid": true}, "face": "(1 2 -2)", "cut": "1 of 2"}, "method": {"name": "a slab, for the crystal as relaxed in r²SCAN+U (U = 1 eV on V)", "program": "dft"}, "notes": ["The remaining notes are on the crystal's structure and ground state.", "r²SCAN+U can choose the wrong magnetic order, or give one to a crystal that really has none.", "A U can give moments to a compound with one d electron that really has none, as it does the metal SrVO₃, and VO₂, whose ions really pair."], "caution": "The crystal's structure or ground state is in some doubt; see the notes after the results.", "structure": {"cell": {"a": 5.176, "b": 10.287, "c": 10.709, "alpha": 98.96, "beta": 90.37, "gamma": 90.63}, "sites": [["Zr", "1a", 0, 0, 0], ["Zr", "1a", 0.0085, 0.0003, 0.5019], ["Zr", "1a", -0.002, 0.5074, 0.0067], ["Zr", "1a", 0.4194, 0.997, 0.7527], ["Zr", "1a", 0.4226, 0.5014, 0.254], ["Zr", "1a", 0.4222, 0.0012, 0.2502], ["Zr", "1a", 0.4922, 0.7256, 0.0388], ["Zr", "1a", 0.5141, 0.223, 0.5391], ["Zr", "1a", 0.5067, 0.7232, 0.5465], ["Zr", "1a", 0.5066, 0.2296, 0.0397], ["Zr", "1a", 0.914, 0.7165, 0.7937], ["Zr", "1a", 0.9181, 0.7271, 0.2932], ["Zr", "1a", 0.9265, 0.225, 0.7896], ["Zr", "1a", 0.9265, 0.2259, 0.2897], ["Zr", "1a", 1.0089, 0.5026, 0.5065], ["V", "1a", 0.4219, 0.4804, 0.7384], ["O", "1a", 0.1376, 0.8944, 0.8248], ["O", "1a", 0.1421, 0.8961, 0.3256], ["O", "1a", 0.1501, 0.3947, 0.3271], ["O", "1a", 0.1781, 0.4075, 0.8179], ["O", "1a", 0.2149, 0.14, 0.6591], ["O", "1a", 0.2068, 0.6373, 0.1666], ["O", "1a", 0.2091, 0.1404, 0.1577], ["O", "1a", 0.22, 0.6283, 0.6684], ["O", "1a", 0.1743, 0.6532, 0.9271], ["O", "1a", 0.2181, 0.1406, 0.9074], ["O", "1a", 0.2177, 0.6392, 0.4149], ["O", "1a", 0.2247, 0.1386, 0.4082], ["O", "1a", 0.2849, 0.3978, 0.0721], ["O", "1a", 0.284, 0.8942, 0.5755], ["O", "1a", 0.2768, 0.897, 0.0758], ["O", "1a", 0.304, 0.3962, 0.5751], ["O", "1a", 0.6594, 0.3396, 0.7161], ["O", "1a", 0.6399, 0.8323, 0.2186], ["O", "1a", 0.6502, 0.3342, 0.2162], ["O", "1a", 0.6449, 0.8319, 0.7193], ["O", "1a", 0.6702, 0.5839, 0.879], ["O", "1a", 0.7074, 0.0919, 0.882], ["O", "1a", 0.7087, 0.5877, 0.3862], ["O", "1a", 0.712, 0.0883, 0.3835], ["O", "1a", 0.7261, 0.092, 0.6354], ["O", "1a", 0.7248, 0.5863, 0.6343], ["O", "1a", 0.7179, 0.0906, 0.1324], ["O", "1a", 0.7175, 0.5912, 0.1341], ["O", "1a", 0.7821, 0.8321, 0.4701], ["O", "1a", 0.7671, 0.8337, 0.9665], ["O", "1a", 0.7946, 0.3299, 0.4688], ["O", "1a", 0.7941, 0.3325, 0.9624]], "relaxed_in": "r²SCAN+U (U = 1 eV on V)", "starting_structure": "a calculated one from the Materials Project"}, "ground_state": {"method": "r²SCAN+U", "program": "dft", "energy_above_hull_meV_per_atom": 17, "magnetic_order": "ferromagnetic", "kind_of_order_is_decided_in_this_method": false}, "notes_on_the_results": {"notes": ["The slab of (1 2 -2) gave no values. A run needed more time or memory than it was given.", "The remaining notes are on the crystal's structure and ground state.", "The magnetic order is undecided, since the lowest states are too close to rank with confidence."]}, "run_times": {"this_calculation": ["The learned potential PET-OMat, first guess at the structure, which DFT may not use (48 atoms): 23 s on 4 vCPUs (AMD EPYC).", "The learned potential PET-OMat, screening and relaxations of candidate slabs, 12 runs: from 8 s (at most 96 atoms) to 13 min (at most 200 atoms, 15 faces) on 16 vCPUs, summing to 43 min.", "r²SCAN+U single point, 14 runs (spin-polarised): from 36 s (48 atoms, 28 k-points) to 43 min (288 atoms, 4 k-points, cell with vacuum) on 16 vCPUs, summing to 3.0 h.", "r²SCAN+U single point, 5 runs (spin-polarised): from 5.2 min (48 atoms, 432 k-points) to 2.1 h (288 atoms, 22 k-points, cell with vacuum) on 32 vCPUs, summing to 4.0 h.", "r²SCAN+U single point, unfinished (288 atoms, 16 k-points, spin-polarised, cell with vacuum): 32 min on 32 vCPUs (AMD EPYC).", "r²SCAN+U single point with band energies (48 atoms, 12 k-points, bands at 1 k-point, spin-polarised): 18 s on 16 vCPUs (AMD EPYC).", "HSE06 single point with band energies (48 atoms, 12 k-points, bands at 3 k-points, spin-polarised): 4.2 min on 32 vCPUs (Intel Xeon).", "Together these used 205 vCPU-hours."]}}